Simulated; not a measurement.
{"formula": "Fe3TiO6", "space_group": "P1", "property": "electric field gradients and quadrupole couplings", "method": {"name": "r²SCAN+U (U = 2.5 eV on Fe and 1.4 eV on Ti)", "program": "dft", "known_error": "In our tests on 74 crystals, none a known magnet or with a U, 83 quadrupole couplings lay typically 10% from the measured ones, but small ones can be far off, and in four salts with nearly degenerate d orbitals Fe's Mössbauer splittings were mostly 1.6 to 3 times too large."}, "notes": ["The gradients are for atoms at rest. Vzz is the tensor's principal value of largest size. A coupling is the size of eQVzz/h, for the isotope's tabulated quadrupole moment Q (Stone, IAEA, INDC(NDS)-0833, 2021). A site's number counts its element's sites in the structure's order.", "The gradients are those of the magnetic state, whose order, uneven filling of the orbitals or slight distortion can give a site a gradient or an asymmetry that the structure's symmetry forbids. Where it makes a site's atoms differ, the largest is given. An NQR line leaves out the hyperfine field of that order, which would split it.", "The remaining notes are on the crystal's structure and ground state.", "In our tests on oxides, the gap in r²SCAN with a U missed measured ones by 0.5 eV on average, and was about as often too wide as too narrow.", "r²SCAN+U can choose the wrong magnetic order, or give one to a crystal that really has none.", "With a U, an order of the d orbitals can distort a crystal far more than it really does."], "caution": "Some of these results are doubtful; see the notes after them.", "structure": {"cell": {"a": 5.073, "b": 5.089, "c": 5.433, "alpha": 116.62, "beta": 90.93, "gamma": 119.75}, "sites": [["Fe", "1a", 0, 0, 0], ["Fe", "1a", 0.2185, 0.433, 0.6345], ["Fe", "1a", 0.7194, 0.4384, 0.1285], ["Ti", "1a", 0.5087, 0.0146, 0.5096], ["O", "1a", 0.1246, 0.5553, 0.3323], ["O", "1a", 0.3282, 0.2333, 0.8158], ["O", "1a", 0.4211, 0.215, 0.3218], ["O", "1a", 0.5992, 0.9127, 0.8181], ["O", "1a", 0.7941, 0.9155, 0.3329], ["O", "1a", 0.9122, 0.4987, 0.8107]], "relaxed_in": "r²SCAN+U (U = 2.5 eV on Fe and 1.4 eV on Ti)", "starting_structure": "a calculated one from the Materials Project"}, "values": {"sites": {"Fe1": {"Vzz_1e21_V_per_m2": 15.4, "asymmetry": 0.15}, "Fe2": {"Vzz_1e21_V_per_m2": 3.59, "asymmetry": 0.07}, "Fe3": {"Vzz_1e21_V_per_m2": 1.4, "asymmetry": 0.48}, "Ti": {"Vzz_1e21_V_per_m2": 2.17, "asymmetry": 0.29, "Vzz_axis": "at 65° to its shortest bond (to O)", "isotope": "49Ti", "quadrupole_coupling_size_MHz": 12.9, "highest_NQR_line_MHz": 2.75}, "O1": {"Vzz_1e21_V_per_m2": 3.28, "asymmetry": 0.89, "isotope": "17O", "quadrupole_coupling_size_MHz": 2.03, "highest_NQR_line_MHz": 0.547}, "O2": {"Vzz_1e21_V_per_m2": -3.57, "asymmetry": 0.76, "isotope": "17O", "quadrupole_coupling_size_MHz": 2.21, "highest_NQR_line_MHz": 0.609}, "O3": {"Vzz_1e21_V_per_m2": -2.96, "asymmetry": 0.98, "isotope": "17O", "quadrupole_coupling_size_MHz": 1.83, "highest_NQR_line_MHz": 0.486}, "O4": {"Vzz_1e21_V_per_m2": -3.74, "asymmetry": 0.61, "isotope": "17O", "quadrupole_coupling_size_MHz": 2.31, "highest_NQR_line_MHz": 0.652}, "O5": {"Vzz_1e21_V_per_m2": -3.3, "asymmetry": 0.87, "isotope": "17O", "quadrupole_coupling_size_MHz": 2.05, "highest_NQR_line_MHz": 0.553}, "O6": {"Vzz_1e21_V_per_m2": -3.73, "asymmetry": 0.78, "isotope": "17O", "quadrupole_coupling_size_MHz": 2.31, "highest_NQR_line_MHz": 0.633}}}, "ground_state": {"method": "r²SCAN+U", "program": "dft", "energy_above_hull_meV_per_atom": 20, "magnetic_order": "ferrimagnetic"}, "notes_on_the_results": {"notes": ["Where the asymmetry is near 1, Vzz's sign and axis say little.", "The remaining notes are on the crystal's structure and ground state.", "The crystal's relaxation began in space group R3 with 10 atoms in the primitive cell, and didn't keep that symmetry.", "The electrons with a U may settle in several states, and this is the lowest that a search found in this cell."]}, "run_times": {"this_property": ["r²SCAN+U single point with electric field gradients (10 atoms, 448 k-points, spin-polarised): 88 s on 16 vCPUs (AMD EPYC)."]}}